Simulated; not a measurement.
{"step": "CH2CH* → C2H2* + H*", "face": "Mo(110)", "about": "Part of a network of reactions for the thermal atomic layer deposition of Mo on itself. The slab was cut from the crystal at rev-vdW-DF2's lattice (a = 3.149 Å), and is 6.7 Å thick, with its lowest 50% of atoms held. In rev-vdW-DF2's tests of this slab with Cl, CO and an adatom, a finer k-mesh than the energies' moved an energy of adsorption by up to 0.03 eV (1.5%), a wider cell (where the site was the same) by 0.02 eV (0.8%), and more held layers by 0.02 eV (0.9%), where the percentages are of those energies' mean size. ", "method": "Plane-wave PAW DFT in our DFT code. rev-vdW-DF2 made the structures and vibrations, from starts that learned potentials proposed, and r²SCAN+rVV10, optB88-vdW and RPBE are single points on those structures. optB88-vdW is close kin to rev-vdW-DF2, so their agreement shows little, and RPBE has no dispersion, so it binds large fragments too weakly. A star marks what is adsorbed. Each fragment is alone in its cell on a clean face, where a film that grows is crowded and rough. Energies are electronic, with no zero-point energy unless they say so. The slab is Mo64, with its lowest 32 atoms held, in a cell of 1.12 nm² by 22.5 Å, with a dipole correction. Its k-mesh is 2×2 shifted for structures and 3×3 for energies, which are extrapolated from a Gaussian smearing of 0.2 eV. Each energy had a search for lower electronic states. rev-vdW-DF2's also tested for a magnet, and the other methods have spin only where it found one. Wavenumbers are with the slab held still, so by the reduced mass the stretch of a bond to one of its atoms is too low, by up to about half where that atom is much the lighter. Reactants and products are each at their lowest found, and apart, from runs that aren't among those timed here. Atoms count as bonded within 1.22 times the sum of their covalent radii plus 0.1 Å, and hollows of different stacking aren't told apart.", "search": "The learned potential PET-MAD began 18 scans and 40 guesses with the bonds half made, and refined the lowest, which it also tried at 24 other places. DFT tried 1 of the lowest paths, and a lower one may exist. Moves between sites and conformers are taken to be faster than the step. One calculator jumped between all these structures, which is the likely cause of any warning on its trajectory's energy.", "known_errors": ["Against 15 barriers of small molecules on Ru, Rh, Ir and NiAl, derived from measurements (three are those of functionals that match molecular beams, one of them RPBE), the mean absolute error was 0.41 eV (46% of the mean size) in rev-vdW-DF2, 0.50 (55%) in r²SCAN+rVV10, 0.35 (39%) in optB88-vdW and 0.16 (18%) in RPBE. On average rev-vdW-DF2 put the 7 from the gas 0.56 eV (77%) too low, the 5 splittings on the surface 0.29 eV (31%) too low and the 3 recombinations 0.28 eV (22%) too high. In rev-vdW-DF2, 29 differences between them of over 0.2 eV (0.87 on average) were 58% off, and 86% had the right sign. So rev-vdW-DF2 missed our pass mark (0.2 eV and 25%, with differences under 50% off and 85% right in sign). RPBE met it. Trends between faces are barely tested. No measured case had a halogen, a precursor or a large ligand, or was on Mo or a silicide.", "A random 162 steps were searched again on PET-MAD alone, about three times as hard and from another seed. In rev-vdW-DF2 its top was over 0.1 eV lower (about 14% of a typical barrier) in 24, and that much higher in 11. Only 10 of the lower ones were converged saddles that lead to the products, and those were at most 0.5 eV lower.", "As a test of the program alone, VASP made r²SCAN+rVV10 single points on the same structures for 1099 steps of smaller fragments without spin. Its barriers differed from our DFT code's by a mean 0.004 eV (0.6% of their mean size), and by at most 0.03."], "outcome": "The top is a saddle that was converged on DFT's forces, with a negative curvature along its mode. DFT relaxations from its two sides gave the structures before and after it. Those could stop at 0.05 eV/Å, so either may be a shelf and no true minimum. The saddle's mode hardly changes the reacting C–H distance, so it's mainly another motion, such as a turn, a slide or an approach to the slab.", "top_above_the_reactants_eV": {"rev-vdW-DF2": 0.05, "r²SCAN+rVV10": 0.03, "optB88-vdW": 0.06, "RPBE": 0.05, "range": "0.03 eV, of values near zero (0.03 eV without RPBE)"}, "reaction_energy_eV": {"rev-vdW-DF2": -1.13, "r²SCAN+rVV10": -1.24, "optB88-vdW": -1.1, "RPBE": -1.1, "range": "0.14 eV, 12% of their mean size (0.14 eV without RPBE)", "signs": "agree"}, "rates": {"about": "By transition-state theory, at kT/h over the highest in free energy of the top and the two sides, with no tunnelling, diffusion or count of equivalent paths. Where two fragments meet, a constant is per site, and is to be multiplied by both coverages. The adsorbate's atoms vibrate harmonically on a rigid slab, with imaginary modes and those under 50 cm⁻¹ raised to that, which understates the entropy of what is loosely bound.", "°C": [200, 300, 400], "forward": {"rev-vdW-DF2_zero_point_change_to_the_top_eV": -0.02, "rev-vdW-DF2_prefactor_over_the_top_at_300_°C_per_s": "4.0e+12", "log10_rate_constant_per_s": {"rev-vdW-DF2": [12.3, 12.3, 12.4], "r²SCAN+rVV10": [12.5, 12.5, 12.5], "optB88-vdW": [12.1, 12.2, 12.3], "RPBE": [12.3, 12.3, 12.4], "range": [0.4, 0.3, 0.2], "range_without_RPBE": [0.4, 0.3, 0.2]}}, "backward": {"rev-vdW-DF2_zero_point_change_to_the_top_eV": 0.05, "rev-vdW-DF2_prefactor_over_the_top_at_300_°C_per_s": "7.9e+12", "log10_rate_constant_per_s": {"rev-vdW-DF2": [-0.2, 2.1, 3.7], "r²SCAN+rVV10": [-1.2, 1.3, 3.0], "optB88-vdW": [-0.1, 2.2, 3.8], "RPBE": [0.1, 2.3, 3.9], "range": [1.3, 1.0, 0.9], "range_without_RPBE": [1.1, 0.9, 0.8]}}}, "in_rev-vdW-DF2": {"apart": {"CH2CH*": "C to 3 Mo; C to 2 Mo; H to 1 Mo", "C2H2*": "C to 3 Mo (×2)", "H*": "H to 3 Mo"}, "along_the_path": {"before": {"eV_against_the_top_on_the_structures_mesh": -0.02, "parting_C3–H4_Å": 1.15, "bonded": "C to 3 Mo; C to 2 Mo; H to 1 Mo"}, "top": {"eV_against_the_top_on_the_structures_mesh": 0.0, "parting_C3–H4_Å": 1.18, "bonded": "C to 3 Mo (×2); H to 1 Mo"}, "after": {"eV_against_the_top_on_the_structures_mesh": -1.27, "parting_C3–H4_Å": 3.21, "bonded": "C to 3 Mo (×2); H to 3 Mo"}}, "at_the_top": {"bonds_to_the_slab_Å": {"C1–Mo(s)": [2.17, 2.26, 2.29], "C3–Mo(s)": [2.25, 2.35, 2.7], "H4–Mo(s)": [2.0]}, "own_bonds_Å": {"C1–H2": 1.11, "C1–C3": 1.47, "C3–H4": 1.18, "C3–H5": 1.1}, "bader_charge_e": -1.03, "bader_charges_e": {"C1": -0.69, "H2": 0.05, "C3": -0.4, "H4": -0.05, "H5": 0.06}, "work_function_eV": {"clean": 4.84, "with_it": 4.52}, "d_band_centre_of_the_bonded_atoms_when_clean_eV": -0.21, "largest_move_of_a_slab_atom_Å": 0.09, "wavenumbers_cm-1": "152i 270 294 403 441 614 697 858 990 1037 1126 1357 2066 2894 2962", "structure_Å": "C1 0.00 0.00 1.53; H2 -0.49 0.46 2.41; C3 1.34 -0.57 1.78; H4 1.37 -1.76 1.75; H5 1.80 -0.34 2.75; Mo(s) 1.48 0.87 0.06; Mo(s) -1.29 0.89 0.04; Mo(s) -0.42 -1.70 0.06; Mo(s) 2.44 -1.73 0.06"}}, "run_times": ["a search for a fragment's poses with the learned potential PET-MAD (69 atoms): 136 s on 16 vCPUs (AMD EPYC).", "a search for a step's saddles with the learned potential PET-MAD (69 atoms): 439 s on 16 vCPUs (AMD EPYC).", "rev-vdW-DF2 search for a saddle and its ends in our DFT code, with the learned potential PET-MAD choosing the steps (69 atoms): 512 s on 16 vCPUs (AMD EPYC).", "rev-vdW-DF2 relaxation of a slab in our DFT code (64 atoms): 29 s on 16 vCPUs (AMD EPYC).", "rev-vdW-DF2 single point on a slab in our DFT code, with a search for lower electronic states, 3 runs (64 to 69 atoms): 19 to 284 s each on 16 vCPUs (AMD EPYC).", "r²SCAN+rVV10 single point on a slab in our DFT code, with a search for lower electronic states, 2 runs (64 to 69 atoms): 121 to 123 s each on 16 vCPUs (AMD EPYC).", "optB88-vdW single point on a slab in our DFT code, with a search for lower electronic states, 2 runs (64 to 69 atoms): 37 to 41 s each on 16 vCPUs (AMD EPYC).", "RPBE single point on a slab in our DFT code, with a search for lower electronic states, 2 runs (64 to 69 atoms): 32 to 33 s each on 16 vCPUs (AMD EPYC).", "rev-vdW-DF2 force constants of an adsorbate by finite differences in our DFT code (69 atoms): 347 s on 16 vCPUs (AMD EPYC)."]}